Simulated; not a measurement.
{"formula": "Sc2ZnAl5", "space_group": "Pbam", "property": "optical response and colour of a metal", "method": {"name": "r²SCAN", "program": "dft", "known_error": "In our tests on 21 metals, its reflectance near 633 nm missed the measured one by 4 percentage points in the median, but by 19 to 28 in copper, TiN and AuAl₂, and in an earlier test by 38 in VN."}, "notes": ["The spectrum is that of independent particles, without local fields or spin–orbit coupling. The free electrons' damping isn't calculated, but taken as 0.1 eV. The transitions between bands are smeared by 0.1 eV, and their lifetimes, which would smooth peaks and dips, are left out.", "A reflectance is a flat surface's at normal incidence, and the colour is that of its mirror reflection in daylight. They and ε are means over polarisations. The film is free-standing and has that mean ε, and the sunlight is AM1.5G. The sphere is far smaller than the wavelength, and a value for a range is a mean over photon energy.", "The lowest plasmon is taken as the first energy at which ε₁ rises through zero with an ε₂ under 2, or under 5 if that zero is sharp. The strongest peak of energy loss can lie far higher. Over 8 eV ε₁ often grazes zero, so the plasmon can be many eV wide, and another zero could have counted. Its energy hasn't been tested against measurement."], "values": {"unscreened_plasma_energy_of_free_electrons_eV": 5.05, "least_unscreened_plasma_energy_over_polarisations_eV": 4.97, "polarisation_of_plasmon_and_onset": "none, as they are those of the mean ε", "lowest_plasmon_eV": 15.26, "interband_onset_eV": null, "reflectance_percent": {"450 nm": 62, "550 nm": 63, "633 nm": 57, "650 nm": 57}, "permittivity_at_633_nm": {"ε1": 9.4, "ε2": 31}, "interband_ε2": {"0.5 eV": 23, "0.75 eV": 14, "1 eV": 15, "1.25 eV": 18, "1.5 eV": 21, "2 eV": 32, "3 eV": 16, "5 eV": 12}, "colour_CIELAB": {"L*": 83, "a*": -3, "b*": 0, "C*": 3}, "sunlight_absorbed_by_an_opaque_piece_percent": 41, "daylight_through_a_10_nm_film_percent": 13, "width_of_hyperbolic_range_eV": 0.0, "absorption_of_a_small_sphere_in_water_um2_per_um3": {"400 to 700 nm": 11, "700 to 1350 nm": 5.4}, "mean_interband_ε2_from_800_to_2500_nm": 17}, "structure": {"cell": {"a": 5.76, "b": 11.512, "c": 4.077}, "sites": [["Sc", "4g", 0.2465, 0.3736, 0], ["Zn", "2b", 0, 0, 0.5], ["Al", "2d", 0, 0.5, 0.5], ["Al", "4g", 0.2459, 0.1233, 0], ["Al", "4h", 0.0013, 0.7515, 0.5]], "relaxed_in": "r²SCAN", "starting_structure": "a guess, made by putting other elements into another crystal's structure, and relaxing or resizing it with learned potentials"}, "ground_state": {"method": "r²SCAN", "program": "dft", "energy_above_hull_meV_per_atom": 0, "magnetic_order": "none"}, "notes_on_the_results": {"notes": ["The free electrons' plasma energy is 5.05 eV (5.0 along a, 5.0 along b and 5.2 along c). The mean ε₁ first rises through zero at 1.09 eV, but with an ε₂ of 18 that is too damped to count as a plasmon. The lowest zero that is sharp, or has little loss, is the plasmon at 15.26 eV.", "Up to 8 eV, the mean ε₂ of the transitions between bands has local peaks of 34 at 2.2 eV and 15 at 4.6 eV. It is already over 1 at 0.3 eV, the lowest energy that is looked at, so no onset is given. A clear window, in which it stays under 1 just above the plasmon, is looked for only where the plasmon lies under 5 eV.", "Between 0.5 and 5 eV, a small sphere of it in water absorbs with its most prominent peak at 3.96 eV, where its cross-section for each volume is 39 μm² per μm³ and ε is −2.1 + 11i. The sphere's plasmon needs ε₁ near −3.5 and a small ε₂."]}, "run_times": {"this_property": ["r²SCAN single point with independent-particle optics (16 atoms, 216 k-points, 153 bands, k·p interpolation between the k-points): 3.0 min on 4 vCPUs (AMD EPYC)."]}}